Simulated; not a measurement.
{"formula": "GaAlF6", "space_group": "R-3", "property": "point defect", "of": {"defect": "V on Ga's site"}, "method": {"name": "HSE06 supercell at one k-point, with the atoms held where r²SCAN left them after a search in PBEsol, and corrected for its size", "program": "VASP 6.6.1, with our DFT code for the band gap and the permittivities, and pydefect 0.10.1 for the correction", "known_error": "Twelve levels of V to Ni in five semiconductors, none an oxide or halide, lay 0.2 eV too near the valence band on average and up to 0.75."}, "notes": ["Charges from +2 to −2 were calculated, in a supercell of 64 atoms whose images lie 9.8 Å apart. There, at one mean-value k-point, away from Γ, VASP relaxed 23 defect structures with PBEsol, and then, with r²SCAN, the best at each charge that the defect held. A relaxation stops, often at its first step in the second functional, once it is predicted to gain under 4 meV more in the first or 8 meV in the second, and that gain is counted. One that runs out of steps may have up to 50 meV left. The size correction (after Kumagai and Oba) uses a static permittivity of 5.2 to 5.7 by axis.", "VASP then ran HSE06 on four of the defect's structures and on the perfect cell, with the atoms held. Those are the states that were stable in r²SCAN or might become so, with any other spin that lay lowest in PBEsol but that neither of the two could hold, and the hybrid hasn't tested any other charge. The valence-band top is the perfect cell's highest level, moved by r²SCAN's step from its k-point to the true top, and the gap of 8.9 eV is HSE06's by our DFT code.", "Where V has a partly filled d or f shell, its levels are less sure, since its structures and spins come from semilocal functionals, and a hybrid too can misplace such a shell.", "Only the nearest neighbours are listed, so longer bonds may be left out.", "The remaining notes are on the crystal's structure and ground state.", "The gap of a halide in r²SCAN is typically 25 to 35% too narrow, by our tests."], "caution": "Some of these results are doubtful; see the notes after them.", "structure": {"cell": {"a": 4.903, "c": 12.792}, "sites": [["Ga", "3a", 0, 0, 0], ["Al", "3b", 0, 0, 0.5], ["F", "18f", 0.0082, 0.3986, 0.2481]], "relaxed_in": "r²SCAN", "starting_structure": "a calculated one from the Alexandria database"}, "values": {"host_band_gap_eV": 8.92, "stable_charges": [2, 1, 0, -1], "transition_levels": [{"charges": "+2/+1", "above_valence_band_eV": 1.23, "below_conduction_band_eV": 7.7}, {"charges": "+1/0", "above_valence_band_eV": 3.42, "below_conduction_band_eV": 5.5}, {"charges": "0/-1", "above_valence_band_eV": 7.22, "below_conduction_band_eV": 1.71}]}, "ground_state": {"method": "r²SCAN", "program": "our DFT code", "energy_above_hull_meV_per_atom": 4, "magnetic_order": "none"}, "notes_on_the_results": {"notes": ["As the Fermi level rises through the gap, the defect's charge goes from +2 to +1, then 0, then −1. (+2/+1) lies 1.23 eV above the valence-band top and 7.70 eV below the conduction-band bottom. (+1/0) lies 3.42 eV above the valence-band top and 5.50 eV below the conduction-band bottom. (0/−1) lies 7.22 eV above the valence-band top and 1.71 eV below the conduction-band bottom.", "Counting from the valence-band top, the study from r²SCAN's energies, in the same gap, has (+2/+1) at 1.98 eV; (+1/0) at 3.93 eV; (0/−1) at 7.33 eV.", "At a charge of +2, it has 6 F at 1.80 Å, where Ga had 6 F at 1.89 Å. At a charge of +1, with one unpaired electron and 97% of the atoms' spin on one V, it has 6 F at 1.84 to 1.87 Å, where Ga had 6 F at 1.89 Å. At a charge of 0, with two unpaired electrons and 98% of the atoms' spin on one V, it has 6 F at 1.94 Å, where Ga had 6 F at 1.89 Å. At a charge of −1, with three unpaired electrons and 98% of the atoms' spin on one V, it has 6 F at 2.04 Å, where Ga had 6 F at 1.89 Å.", "HSE06 often makes so wide a gap too narrow, by a few tenths of an eV or, in the widest, by over 2 eV, so levels may lie further from one edge or both than is given, and one just inside the true gap may be missed."]}, "run_times": {"this_property": ["Our DFT code, r²SCAN single point (8 atoms, 100 k-points): 5 s on 4 vCPUs (AMD EPYC).", "Our DFT code, HSE06 single point with band energies (8 atoms, 4×4×4 k-mesh, bands at 1 k-point): 15 s on 16 vCPUs (AMD EPYC).", "Our DFT code, r²SCAN single point with band energies (8 atoms, 6×6×6 k-mesh, bands at 4 k-points): 6 s on 4 vCPUs (AMD EPYC).", "Our DFT code, r²SCAN DFPT Γ-point phonons, permittivity and Born charges with their ground state (8 atoms, 100 k-points, further k-points of its own for the field's response): 11 s on 16 vCPUs (AMD EPYC).", "pydefect, finite-size charge corrections, 24 runs: 1 to 3 s each on 4 vCPUs, summing to 50 s.", "Its runs, timed or not, include those on the perfect crystal, and the semilocal search for the defect's structures."]}}